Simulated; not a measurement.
{"film": "amorphous Ga–Zn oxide (Ga:Zn = 1:5)", "defect": "one added H", "method": "Plane-wave PAW DFT in VASP 6.6.1, with the potentials In_d, Ga_d_GW, Zn, O and H, at 450 eV, in a periodic amorphous cell of about 72 metal atoms, made self-consistent at the one k-point (¼, ¼, ¼). Each run begins with a rough one in PBEsol, which in a charged cell gives a BRMIX warning, as it starts from neutral atoms. Every run is a single point at a structure that r²SCAN relaxed in our DFT code, in a cell that a learned potential had quenched. A defect's structure is a minimum from a search about one site. It needn't be the lowest there, nor its charge the stable one. The cell has one defect for about 100 O, and a uniform background cancels any charge. Its O are matched to the perfect film's by the least movement, which also names any vacant site, and a distance from the defect is from the nearest of that site and its H. r²SCAN and LAK are meta-GGAs, and HSE06 is a screened hybrid. A quadrupole coupling, as NMR sees it, is C_Q = eQV_zz/h, where V_zz is the largest principal value in size of the electric field gradient at the nucleus, with the atoms at rest and no spin. η is that tensor's asymmetry, from 0 to 1, and near 1 the sign of C_Q means little. Q is 2.85783 for ²H, −25.58 for ¹⁷O, 772 for ¹¹⁵In, 107 for ⁷¹Ga and 122 for ⁶⁷Zn, in mb (Pyykkö, Mol. Phys. 116, 1328, 2018), the last good to 8%. The cores are frozen, so their polarisation is left out. The atoms described are any H, any hydroxyl's O, the nearest metal to any H on metal and, where electrons are trapped, the nearby metal or pair of metals whose spheres gain most s electrons in r²SCAN. Beside an H, those must also match the metals that hold the electrons in our DFT code. If that leaves no O or no metal, the most changed one is added, which is that within 4 Å whose 1s level the defect moves most, up or down. In, Ga and Zn count as bonded to O within 2.65, 2.35 and 2.5 Å, and to H within 2.45, 2.2 and 2.25, and H to O within 1.3.", "film's_making": "The film is modelled by 7 cubic, periodic and stoichiometric cells of 150 atoms, with no surface and no hydrogen of their own. A learned potential cooled each from a melt, at 30 K/ps from 1,900 to 700 K, at no pressure. Most compositions were cooled more slowly, but those like this one then tend to crystallise. 1 more of this film's cells was dropped for beginning to crystallise. r²SCAN relaxed the cells to zero pressure, though a cube keeps a shear stress of about 1 GPa, and aged them: it put a vacancy (neutral, and +2) or a proton at each O, or a hydride beside each metal atom, relaxed, undid that and relaxed again, and kept any form that was over 0.04 eV lower with no O–O or metal–metal bond. A wider search can still find lower ones. A sputtered or ALD film isn't made so, and its structure may differ.", "known_errors": "Against PySCF's r²SCAN with all electrons in 11 small molecules, the gradients at In, Ga and Zn were on average 10 to 12% too small with the usual potentials, and 2 to 4% with semicore ones, which free the next s and p shells. With either they were about 4% too small at O, and 3% too large at H. In four cells of amorphous InGaZnO₄, semicore potentials raised In's by 10%, Ga's by 9% and Zn's by 4%. No value here is corrected for that. In five defects' cells with the usual potentials, a cutoff of 600 eV or four k-points moved an element's in r²SCAN by under 1% on average. No larger cell was tried, and no second code has repeated a film.", "lab_check": "Against seven measured couplings of Zn, Ga and O in crystalline oxides and hydroxides, r²SCAN's median miss was 20%, which misses our bar of 15%, LAK's 20% and HSE06's 18%. r²SCAN's were 20 to 26% too small at three Ga, 43% at the one Zn, and up to 17% too large at three O. With semicore potentials, which we tried afterwards, its median miss was 18%. We found none at In or H, or in a film.", "series": "Quadrupole couplings: added H atoms in amorphous Ga–Zn oxide (Ga:Zn = 1:5)", "cell": {"name": "cell 3, site 90", "atoms_with_no_defect": "Ga12 Zn60 O78", "side_Å": 12.41, "film's_density_g/cm³": 5.27}, "charge": "+1", "hydrogen_is": "a hydroxyl", "atoms_within_4_Å_of_the_defect_or_described_below,_by_their_numbers_in_this_cell,_xyz_in_Å": "H 150: 0.00 0.00 0.00; O 90: -0.61 0.54 0.59; O 120: 0.82 -0.97 -0.90; Zn 22: -2.37 0.24 -0.29; Zn 45: 1.56 0.47 -1.84; Zn 13: 1.50 -1.82 0.74; Zn 58: -0.24 0.26 2.62; O 127: 1.67 -0.24 2.05; Zn 38: -0.86 2.50 0.87; Zn 44: 2.63 0.85 0.81; O 129: 1.96 2.06 -0.66; O 128: -2.53 -1.65 -0.05; O 125: 0.04 1.31 -2.86; Zn 19: 0.23 -2.22 -2.28; Ga 0: -1.56 -2.44 1.38; O 85: 0.08 -3.11 1.03; Zn 39: 0.60 2.95 -1.87; O 118: -2.96 1.87 0.55; O 142: -1.22 -1.51 2.98; O 117: -2.83 0.37 -2.19; O 110: -1.02 2.12 2.83; O 79: -1.15 3.41 -0.87; Ga 2: -1.48 0.42 -3.40; Zn 49: -2.45 -2.19 -2.01", "about_this_form": ["The film doesn't go back once this defect is undone, so its changes include a lasting rearrangement."], "nuclei": [{"nucleus": "²H of atom 150", "is": "a hydroxyl's H", "neighbours_(and_how_many_O_each_metal_has)": "nearest O at 1.008 and 1.56 Å; its O has Zn at 1.99 Å (4 O), Zn at 2.00 Å (5 O), Zn at 2.07 Å (5 O)", "C_Q_MHz": {"r²SCAN": 0.171, "LAK": 0.167, "HSE06": 0.17}, "η": {"r²SCAN": 0.04, "LAK": 0.04, "HSE06": 0.04}}, {"nucleus": "¹⁷O of atom 90", "is": "a hydroxyl's O", "neighbours_(and_how_many_O_each_metal_has)": "Zn at 1.99 Å (4 O), Zn at 2.00 Å (5 O), Zn at 2.07 Å (5 O); H at 1.008 Å", "from_the_defect_Å": 1.01, "in_the_perfect_film": "Zn at 1.93 Å (4 O), Zn at 1.96 Å (4 O), Zn at 1.99 Å (5 O), Zn at 2.10 Å (5 O)", "moved_from_there_Å": 0.24, "in_the_perfect_film_in_r²SCAN": {"C_Q_MHz": -2.3, "η": 0.53}, "C_Q_MHz": {"r²SCAN": -3.81, "LAK": -4.05, "HSE06": -3.91}, "η": {"r²SCAN": 0.34, "LAK": 0.28, "HSE06": 0.35}}, {"nucleus": "⁶⁷Zn of atom 44", "is": "the most changed metal within 4 Å", "neighbours": "O at 1.91, 1.98, 2.01 and 2.10 Å; nearest metal Zn at 2.71 Å", "from_the_defect_Å": 2.88, "in_the_perfect_film": "O at 1.94, 1.97, 2.08, 2.15 and 2.32 Å; nearest metal Zn at 2.68 Å", "moved_from_there_Å": 0.31, "in_the_perfect_film_in_r²SCAN": {"C_Q_MHz": -20.2, "η": 0.0}, "C_Q_MHz": {"r²SCAN": -23.3, "LAK": -23.7, "HSE06": -24.4}, "η": {"r²SCAN": 0.47, "LAK": 0.48, "HSE06": 0.45}}], "other_atoms_within_4_Å": {"columns": "the atom (and its neighbours), its distance from the defect in Å, C_Q in MHz in the perfect film in r²SCAN, the same here in r²SCAN, LAK and HSE06, and η here in r²SCAN", "rows": ["O 120 (Zn3, was GaZn3) 1.56 3.15 3.56 3.31 3.69 0.33", "Zn 22 (4 O) 2.40 24.0 28.5 28.9 28.9 0.55", "Zn 45 (4 O) 2.45 25.6 -17.0 -17.1 -17.8 0.41", "Zn 13 (4 O) 2.47 15.3 17.8 18.1 18.3 0.80", "Zn 58 (5 O) 2.64 9.0 10.4 10.6 10.5 0.28", "O 127 (Zn4) 2.65 -1.97 1.78 -1.66 1.87 0.93", "Zn 38 (5 O) 2.78 25.0 24.8 25.3 25.0 0.61", "O 129 (Zn5) 2.91 2.49 2.81 2.65 2.90 0.07", "O 128 (GaZn3) 3.02 2.53 -2.61 -2.48 -2.72 0.90", "O 125 (GaZn3) 3.15 5.17 3.73 3.51 3.87 0.65", "Zn 19 (4 O) 3.19 -21.1 22.3 22.6 22.9 0.51", "Ga 0 (4 O) 3.21 -14.6 -16.1 -16.1 -16.9 0.49", "O 85 (GaZn2) 3.27 4.52 3.67 3.35 3.86 0.39", "Zn 39 (5 O) 3.54 13.7 14.5 14.9 -14.8 0.99", "O 118 (Zn4) 3.55 2.56 2.45 -2.38 2.52 0.99", "O 142 (GaZn3) 3.56 2.69 2.60 2.29 2.73 0.57", "O 117 (GaZn2, was GaZn3) 3.60 3.26 3.96 3.70 4.14 0.33", "O 110 (GaZn3) 3.68 2.01 1.74 1.69 1.79 0.34", "O 79 (GaZn3) 3.70 2.40 2.50 2.27 2.65 0.85", "Ga 2 (4 O) 3.73 -12.7 -14.1 -14.0 -14.8 0.52", "Zn 49 (4 O, was 5 O) 3.85 -10.4 -15.0 -15.2 -15.6 0.66"]}, "run_times": ["r²SCAN ground state, with core levels and field gradients, in VASP, 2 runs (150 to 151 atoms): 329 to 330 s each on 16 vCPUs (AMD EPYC, Intel Xeon).", "LAK ground state, with core levels and field gradients, in VASP (151 atoms): 579 s on 16 vCPUs (AMD EPYC).", "HSE06 ground state, with core levels and field gradients, in VASP (151 atoms): 2,271 s on 16 vCPUs (Intel Xeon)."]}